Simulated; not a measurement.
{"formula": "K2NaScF6", "space_group": "I4/m", "property": "spin–orbit splittings at the band edges", "method": {"name": "r²SCAN with spin–orbit coupling", "program": "dft", "known_error": "In our tests on 11 semiconductors with no atom heavier than tellurium, r²SCAN's split-off energies were typically 5% under the measured ones (in Carrier and Wei, arXiv:cond-mat/0403409), while its gaps are usually too narrow, and its spin splittings have had only one test against measurement (Sakano et al., arXiv:1205.3005)."}, "notes": ["The bands, and so the gap, were made self-consistent with spin–orbit coupling, with no atom moved.", "The crystal has an inversion, which with time reversal keeps every level twofold, so no band's spins are split.", "The remaining notes are on the crystal's structure and ground state.", "The gap of a halide in r²SCAN is typically 25 to 35% too narrow, by our tests."], "values": {"r²SCAN_gap_without_the_coupling_eV": 7.91, "r²SCAN_gap_with_the_coupling_eV": 7.9, "valence_top_at": "Γ", "conduction_bottom_at": "Γ", "valence_spin_splitting_meV": 0, "valence_spin_splitting_coefficient_α_eV_Å": 0, "conduction_spin_splitting_meV": 0, "conduction_spin_splitting_coefficient_α_eV_Å": 0}, "structure": {"cell": {"a": 5.918, "c": 8.524}, "sites": [["K", "4d", 0, 0.5, 0.25], ["Na", "2a", 0, 0, 0], ["Sc", "2b", 0, 0, 0.5], ["F", "4e", 0, 0, 0.2636], ["F", "8h", 0.2197, 0.3081, 0]], "relaxed_in": "r²SCAN", "starting_structure": "a calculated one from the Open Quantum Materials Database"}, "ground_state": {"method": "r²SCAN", "program": "dft", "energy_above_hull_meV_per_atom": 0, "magnetic_order": "none"}, "notes_on_the_results": {"notes": ["Without the coupling, neither edge is a threefold level that lies clear of the other bands, so no split-off energy is given."]}, "run_times": {"this_property": ["r²SCAN+SOC single point with band energies (10 atoms, 4×4×4 k-mesh, with a search for the band edges over many further k-points): 6 s on 16 vCPUs (Intel Xeon)."]}}